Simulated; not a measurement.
{"material": "amorphous SiO₂/largely crystalline HfO₂ with an oxide layer of 75% Ca and 25% Zr", "family": "dipole layers between amorphous silica and largely crystalline hafnia", "design": {"dopant": "Ca", "codopant": "Zr", "share": 25}, "added_cations_1e14_per_cm2": {"Ca": 5.44, "Zr": 1.81}, "method": "Learned potentials made this structure. NEP89 quenched the two films, and PET-MAD relaxed them, and then, with every mass set to 25 u, melted the middle of the stack at 5000 K, held it at 3200 K for 4.5 ps, cooled it to 1400 K in 9 ps and then to 100 K, and relaxed it. r²SCAN at 500 eV (PAW, Γ point, dipole correction) then relaxed it for up to 12 steps, towards 0.12 eV/Å. Atoms tagged 0 stayed where the potentials put them, and those tagged 2 moved as one body. The undoped stacks' and crystalline oxides' values were calculated beforehand in the DFT code, with the same PAW files. A threshold shift is the vacuum step of a blank, which is the same stack with a layer of HfO₂, less this stack's.", "check_against_measurements": "This method missed its check: for six elements, differences between mean shifts were 0.32 V off, where 0.25 was allowed and predicting no change gives 0.44. That supports a large change's direction, and not its size. The other quantities are unchecked. No measured shift was compared for Ca. No measured shift was compared for Zr.", "limits": "There is no silicon channel, gate metal or fixed charge, and the layer was put at the interface by hand. The potentials have no explicit long-range electrostatics. PET-MAD's energies favour large dipoles more than r²SCAN's do, so it probably exaggerates differences between layers. The slab's free faces can set its gap. The melt's height is fixed by an assumed volume for each oxide, which the added thickness mostly repeats.", "note": "This is one small glass. Its step scatters from glass to glass by 0.6 to 1.2 V, depending on the layer, so only the mean of many is a prediction. A state's shares are as the DFT code divides it among the atoms, and another division would give other shares.", "zero_of_the_shifts": "The blank only adds HfO₂ to HfO₂, which should shift nothing, yet its vacuum step lies 0.26 ± 0.05 V from that of the stack with no layer, for an unknown cause. So the zero of these shifts is unsure by about that much, and those from the blank were mostly more negative than the measured ones.", "threshold_shift_of_all_cells_V": {"mean": -0.646, "standard_error": 0.07, "cells": 127, "mean_from_the_stack_with_no_layer": -0.382}, "r2SCAN": {"vacuum_step_hafnia_less_silica_eV": -1.837, "slab_gap_eV": 4.039, "highest_filled_state_shares": {"O": 0.94, "Si": 0.04, "Hf": 0.0, "Ca": 0.02, "Zr": 0.0}, "lowest_empty_state_shares": {"O": 0.4, "Si": 0.0, "Hf": 0.6, "Ca": 0.0, "Zr": 0.0}, "threshold_shift_V": -0.549, "largest_force_left_eV_per_angstrom": 0.325, "dopants": {"Ca": {"effective_coordination_number": 4.47, "oxygen_bond_angstrom": 2.313, "share_of_its_oxygens_on_Si": 0.54, "share_of_its_oxygens_on_Hf": 0.42}, "Zr": {"effective_coordination_number": 5.13, "oxygen_bond_angstrom": 2.073, "share_of_its_oxygens_on_Si": 0.17, "share_of_its_oxygens_on_Hf": 0.75}}, "Si_O_Si_bridges": 43, "oxygens_on_one_Si": 11, "O_O_bonds": 0}, "structure_from_the_learned_potentials": {"cell_angstrom": [10.5, 10.5, 29.0], "elements": "O Si Si Si O O O Si O O O Si Si O Si O Si Si Si O Si O O Si O O O Si Si O O O O O Si O O Si O O Si O O O O Si O O Si O O O O Si O Si O O O Si Si O O Si O O O O O O O O Hf O O Hf O O O O Hf O O Hf Hf O Hf O O O Hf O Hf O O O O O Hf O Hf O O O Hf O O Hf O O Hf Hf O O Hf O O O O Hf Hf O O O O Hf O Hf O O Hf O O O Hf O O O Hf O Hf O O Hf O O Ca O O O Zr O Ca O Ca O Zr Ca O Ca Ca O", "tags": "111000111110010001101110010110011100010110000011001010110000011100100001212122111212211222111112212121112212111121222211221111222212112222221121111111111111111111", "positions_angstrom": [[4.317, 2.444, 12.167], [4.35, 4.045, 11.63], [6.332, 7.422, 9.341], [1.159, 3.825, 6.12], [6.919, 7.622, 6.136], [6.469, 1.469, 6.357], [10.453, 4.225, 10.096], [9.871, 4.381, 11.608], [9.91, 0.373, 12.609], [5.008, 2.793, 15.598], [0.098, 7.206, 14.597], [8.874, 3.632, 6.446], [10.361, 4.846, 8.621], [0.083, 5.214, 12.721], [3.841, 4.795, 5.924], [1.033, 4.197, 7.707], [7.846, 0.888, 7.035], [7.315, 0.372, 10.166], [4.614, 9.898, 10.08], [4.77, 3.497, 5.525], [7.059, 5.582, 11.86], [9.966, 1.13, 10.101], [1.141, 9.341, 13.608], [8.081, 8.376, 7.02], [1.217, 0.791, 8.357], [8.308, 4.655, 11.421], [1.856, 8.238, 7.538], [0.925, 8.489, 14.998], [0.476, 10.481, 9.546], [8.982, 2.022, 6.739], [10.392, 9.069, 8.99], [5.895, 4.426, 12.126], [5.292, 8.435, 10.079], [7.424, 6.549, 13.075], [2.26, 1.358, 7.254], [3.602, 4.779, 7.523], [3.718, 9.927, 8.747], [9.341, 1.49, 11.543], [2.317, 4.683, 5.332], [7.743, 1.583, 11.302], [3.687, 0.975, 12.535], [7.567, 8.204, 8.579], [1.594, 2.268, 6.105], [10.159, 4.002, 5.494], [4.715, 6.122, 5.602], [6.066, 3.047, 6.408], [3.341, 5.039, 12.262], [5.715, 0.563, 10.031], [0.318, 7.854, 8.013], [0.245, 6.421, 8.787], [1.211, 9.986, 10.931], [8.157, 9.908, 6.478], [2.07, 1.128, 12.799], [4.162, 3.597, 8.466], [9.882, 2.834, 12.251], [3.44, 7.342, 16.518], [7.372, 3.883, 5.884], [3.384, 2.216, 8.066], [7.768, 0.681, 8.62], [3.17, 9.232, 7.371], [5.41, 7.195, 6.612], [4.167, 3.929, 10.018], [6.752, 6.392, 10.478], [1.002, 10.454, 12.475], [5.585, 6.609, 8.127], [2.811, 0.039, 6.478], [3.79, 10.292, 11.414], [9.612, 7.793, 6.892], [8.996, 4.578, 7.768], [4.389, 8.449, 6.68], [5.712, 3.369, 7.98], [0.306, 9.293, 16.271], [4.283, 0.055, 23.24], [7.263, 1.51, 16.014], [5.755, 0.056, 21.855], [3.488, 0.309, 19.496], [2.99, 8.813, 23.612], [8.275, 7.054, 21.66], [5.017, 0.276, 17.745], [7.062, 8.77, 19.987], [0.957, 1.752, 17.676], [8.278, 3.555, 21.662], [10.273, 1.645, 16.027], [4.283, 3.556, 23.242], [6.867, 5.308, 22.146], [4.644, 8.51, 16.376], [0.303, 5.11, 18.116], [5.75, 7.057, 21.852], [0.184, 1.805, 23.663], [0.183, 8.807, 23.665], [5.822, 2.156, 17.311], [4.567, 6.867, 18.011], [8.384, 3.57, 19.544], [7.555, 1.716, 19.895], [1.848, 5.421, 19.889], [3.029, 0.056, 21.654], [5.431, 8.804, 23.668], [2.097, 10.427, 18.077], [9.535, 3.555, 23.243], [7.146, 6.972, 17.939], [1.616, 5.31, 22.141], [4.519, 2.022, 19.529], [9.527, 5.32, 19.68], [4.376, 8.92, 19.534], [1.62, 1.808, 22.139], [0.499, 7.059, 21.85], [7.584, 9.839, 17.74], [6.87, 1.806, 22.148], [1.818, 8.629, 20.032], [9.657, 8.781, 19.848], [5.777, 8.783, 18.059], [8.525, 7.089, 19.514], [5.755, 3.557, 21.856], [7.11, 5.326, 20.05], [1.619, 8.808, 22.138], [0.504, 0.057, 21.849], [0.181, 5.307, 23.665], [5.428, 5.307, 23.668], [9.978, 0.264, 18.293], [3.22, 3.624, 19.519], [9.533, 7.056, 23.242], [8.281, 0.05, 21.662], [7.07, 3.7, 18.005], [9.905, 4.954, 16.41], [1.923, 3.832, 17.814], [8.387, 10.353, 19.554], [3.027, 3.558, 21.658], [9.538, 0.054, 23.242], [8.241, 5.308, 23.616], [8.244, 1.808, 23.617], [0.649, 8.899, 18.374], [2.987, 5.312, 23.612], [4.53, 3.89, 17.83], [4.416, 5.304, 19.969], [6.868, 8.806, 22.146], [3.023, 7.065, 21.656], [0.502, 3.558, 21.85], [2.991, 1.809, 23.611], [4.28, 7.058, 23.241], [5.431, 1.806, 23.668], [3.195, 7.062, 19.595], [8.409, 9.298, 14.917], [8.241, 8.805, 23.618], [5.816, 5.339, 18.509], [2.222, 7.436, 17.736], [2.581, 1.841, 16.481], [8.83, 6.927, 15.874], [10.06, 3.118, 18.58], [1.918, 3.93, 14.64], [4.513, 0.54, 13.835], [8.813, 0.168, 16.208], [3.498, 5.864, 15.858], [1.985, 5.925, 13.648], [1.941, 1.876, 19.864], [10.33, 3.549, 14.628], [2.5, 8.171, 15.322], [3.209, 3.744, 16.012], [8.463, 8.524, 12.766], [7.834, 9.582, 10.927], [3.532, 10.425, 15.771], [6.113, 2.13, 13.794], [10.022, 7.148, 17.996]]}, "structure_after_r2SCAN": {"cell_angstrom": [10.5, 10.5, 29.0], "elements": "O Si Si Si O O O Si O O O Si Si O Si O Si Si Si O Si O O Si O O O Si Si O O O O O Si O O Si O O Si O O O O Si O O Si O O O O Si O Si O O O Si Si O O Si O O O O O O O O Hf O O Hf O O O O Hf O O Hf Hf O Hf O O O Hf O Hf O O O O O Hf O Hf O O O Hf O O Hf O O Hf Hf O O Hf O O O O Hf Hf O O O O Hf O Hf O O Hf O O O Hf O O O Hf O Hf O O Hf O O Ca O O O Zr O Ca O Ca O Zr Ca O Ca Ca O", "tags": "111000111110010001101110010110011100010110000011001010110000011100100001212122111212211222111112212121112212111121222211221111222212112222221121111111111111111111", "positions_angstrom": [[4.179, 2.373, 12.119], [4.359, 3.964, 11.617], [6.329, 7.419, 9.338], [1.159, 3.825, 6.12], [6.919, 7.622, 6.136], [6.469, 1.469, 6.357], [10.51, 4.162, 10.05], [9.827, 4.425, 11.486], [9.955, 0.485, 12.605], [5.034, 2.861, 15.232], [0.113, 6.969, 14.704], [8.874, 3.632, 6.446], [10.361, 4.846, 8.621], [-0.02, 5.394, 12.516], [3.841, 4.795, 5.924], [1.033, 4.197, 7.707], [7.846, 0.888, 7.035], [7.328, 0.377, 10.161], [4.625, 9.889, 10.058], [4.77, 3.497, 5.525], [7.054, 5.487, 11.821], [9.939, 1.157, 10.07], [0.751, 8.951, 13.228], [8.081, 8.376, 7.02], [1.217, 0.791, 8.357], [8.281, 4.662, 11.164], [1.856, 8.238, 7.538], [0.838, 8.366, 14.788], [0.449, 10.505, 9.516], [8.982, 2.022, 6.739], [10.392, 9.069, 8.99], [5.943, 4.272, 12.058], [5.302, 8.44, 10.055], [7.509, 6.318, 13.12], [2.26, 1.358, 7.254], [3.602, 4.779, 7.523], [3.718, 9.927, 8.747], [9.348, 1.538, 11.516], [2.317, 4.683, 5.332], [7.742, 1.585, 11.306], [3.738, 0.845, 12.528], [7.567, 8.204, 8.579], [1.594, 2.268, 6.105], [10.159, 4.002, 5.494], [4.715, 6.122, 5.602], [6.066, 3.047, 6.408], [3.446, 5.022, 12.282], [5.724, 0.559, 10.066], [0.318, 7.854, 8.013], [0.245, 6.421, 8.787], [1.233, 10.076, 10.876], [8.157, 9.908, 6.478], [2.162, 0.752, 13.064], [4.162, 3.597, 8.466], [9.824, 2.919, 12.203], [3.43, 7.356, 16.139], [7.372, 3.883, 5.884], [3.384, 2.216, 8.066], [7.768, 0.681, 8.62], [3.17, 9.232, 7.371], [5.41, 7.195, 6.612], [4.159, 3.919, 10.013], [6.693, 6.455, 10.56], [0.96, 10.344, 12.441], [5.585, 6.609, 8.127], [2.811, 0.039, 6.478], [3.762, 10.216, 11.371], [9.612, 7.793, 6.892], [8.996, 4.578, 7.768], [4.389, 8.449, 6.68], [5.712, 3.369, 7.98], [0.309, 9.368, 15.945], [4.316, 0.066, 22.84], [7.271, 1.504, 15.679], [5.788, 0.067, 21.456], [3.525, 0.322, 19.088], [3.024, 8.823, 23.213], [8.308, 7.065, 21.261], [5.016, 0.252, 17.378], [7.062, 8.774, 19.589], [0.964, 1.768, 17.34], [8.312, 3.566, 21.262], [10.274, 1.656, 15.716], [4.316, 3.566, 22.843], [6.9, 5.319, 21.747], [4.637, 8.505, 15.978], [0.256, 5.135, 17.753], [5.783, 7.067, 21.453], [0.217, 1.816, 23.264], [0.217, 8.817, 23.266], [5.769, 2.186, 16.951], [4.545, 6.862, 17.604], [8.379, 3.577, 19.148], [7.547, 1.726, 19.517], [1.862, 5.431, 19.508], [3.063, 0.067, 21.255], [5.464, 8.815, 23.269], [2.107, 10.425, 17.713], [9.568, 3.566, 22.844], [7.134, 6.972, 17.532], [1.65, 5.321, 21.742], [4.55, 2.057, 19.068], [9.526, 5.326, 19.33], [4.384, 8.913, 19.141], [1.653, 1.818, 21.74], [0.532, 7.069, 21.451], [7.593, 9.827, 17.358], [6.903, 1.816, 21.749], [1.83, 8.633, 19.652], [9.645, 8.798, 19.489], [5.774, 8.788, 17.66], [8.528, 7.1, 19.123], [5.788, 3.567, 21.456], [7.119, 5.347, 19.651], [1.652, 8.819, 21.739], [0.537, 0.068, 21.45], [0.215, 5.318, 23.266], [5.462, 5.318, 23.269], [9.985, 0.287, 17.957], [3.21, 3.657, 19.11], [9.566, 7.067, 22.843], [8.314, 0.06, 21.263], [7.028, 3.693, 17.633], [9.596, 4.872, 16.234], [1.886, 3.88, 17.421], [8.382, 10.368, 19.166], [3.061, 3.569, 21.259], [9.571, 0.064, 22.842], [8.274, 5.319, 23.217], [8.277, 1.819, 23.218], [0.633, 8.913, 18.034], [3.021, 5.322, 23.212], [4.489, 3.942, 17.435], [4.431, 5.322, 19.59], [6.902, 8.817, 21.746], [3.056, 7.076, 21.257], [0.536, 3.569, 21.451], [3.024, 1.819, 23.212], [4.313, 7.068, 22.841], [5.465, 1.816, 23.269], [3.201, 7.077, 19.199], [8.423, 9.213, 14.616], [8.274, 8.816, 23.219], [5.808, 5.35, 18.122], [2.22, 7.476, 17.354], [2.656, 1.874, 16.21], [8.551, 6.771, 15.475], [10.084, 3.095, 18.289], [1.748, 3.951, 14.409], [4.723, 0.444, 13.707], [8.819, 0.142, 15.857], [3.444, 5.888, 15.467], [1.936, 5.963, 13.428], [1.988, 1.892, 19.477], [10.169, 3.6, 14.485], [2.468, 8.216, 14.952], [3.196, 3.773, 15.625], [8.573, 8.355, 12.553], [7.891, 9.592, 10.891], [3.454, 10.405, 15.496], [6.245, 2.069, 13.557], [10.037, 7.157, 17.664]]}, "run_times": ["melt and quench of 2 cells with the learned potential PET-MAD, 64 runs (162 atoms): 1,955 to 5,903 s each on 4 vCPUs (AMD EPYC, Intel Xeon).", "r²SCAN relaxation, 127 runs (162 atoms): 81 to 926 s each on 16 vCPUs (AMD EPYC, Intel Xeon).", "HSE06 single point, 4 runs (162 atoms): 489 to 983 s each on 16 vCPUs (AMD EPYC, Intel Xeon)."]}